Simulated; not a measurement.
{"material": "ZrNi on AlP(001)", "family": "metallic compounds on III–V and II–VI semiconductors", "design": {"semiconductor": "AlP", "face": "(001)", "contact": "ZrNi"}, "name": "ZrNi on AlP(001)", "semiconductor": "AlP", "semiconductor_face": "(001)", "contact": "ZrNi", "contact_structure": "relaxed from COD 2310219", "contact_space_group": "Cmcm", "spin": "none, so any magnetic order is left out", "terminating_element": null, "segregated_element": null, "method": "Periodic cells of alternating semiconductor and contact, each with two interfaces and its own orientation of the contact, which takes the strain. The learned potential PET-MAD chose each cell's endings and arrangement. Our DFT code then relaxed all but the semiconductor's middle in r²SCAN (PAW, 480 eV). A barrier joins r²SCAN's Fermi level to the bulk's HSE06 band edges through the electrostatic potential in that middle, with spin–orbit coupling in the valence edge. It and the interface energy are means of the cell's two interfaces. The interface energy is against the bulk semiconductor and the strained contact, whose strain energy is the learned potential's, at the chemical potentials given, which are in the middle of any range that is left free, and against the pure element for any added atoms. That with no reservoir has each cell at the potentials that favour it least, of those that the two crystals allow. A relaxation has settled once its forces are under 0.12 eV/Å and the next step promises under 0.03 eV, or once they are under 0.35 eV/Å and two steps have gained under 0.03 eV.", "check_against_measurements": {"summary": "This method failed its comparison with measurements on such contacts. Against 47 published barriers of cleanly laid contacts on III–V crystals, nearly all pure metals and two on an antimony-covered face, it was 0.30 eV off (root mean square), and 0.19 eV too low on average. The difference between two contacts on one crystal was 0.22 eV off, which is worse than the 0.17 eV of predicting none, though the difference between two semiconductors under one metal did beat that. These compounds, the ordered alloys and interface energies are unchecked. So these values are this method's, and aren't known to be a real contact's.", "properties": {}}, "notes": ["every interface is clean and at 0 K; the search lets the outer 3 to 4 Å of each crystal mix, which for a reactive metal can take up most or all of the contact, as that may be only 11 Å thick", "the search is short and can miss the lowest arrangement, and the barriers have no image lowering or band bending", "the k-mesh is shifted to leave out the zone's centre, so states at a band's very edge aren't sampled; a negative barrier means that the Fermi level lies in the band, and its size is rough", "VASP supplied the band edges' small steps from the k-mesh to the true extrema, and the spin–orbit shift"], "caution": "Some of these results are doubtful; see the notes after them.", "electron_barrier_eV": 0.61, "hole_barrier_eV": 1.64, "hse06_band_gap_eV": 2.26, "interface_energy_J_per_m2": -0.33, "interface_energy_with_no_reservoir_J_per_m2": 0.76, "values_are": "means over the cells", "cells_without_a_result": 0, "barrier_standard_error_eV": 0.1, "barrier_standard_error_is": "from the 0.14 eV by which such a contact's cells usually scatter", "chemical_potentials_against_the_elements_eV": {"Al": -0.75, "P": -0.75, "Zr": -0.46, "Ni": -0.46}, "cells": [{"contact_face": "(010)", "contact_strains_percent": [2.8, -1.9], "area_angstrom2": 119.8, "formula": "Al64Ni37P74Zr54", "electron_barrier_eV": 0.71, "hole_barrier_eV": 1.55, "interface_energy_J_per_m2": -0.4, "k_mesh": [4, 2, 1], "largest_force_eV_per_angstrom": 0.069, "relaxation_settled": true, "thickest_mixed_layer_angstrom": 1.5, "contact_atoms": 91, "contact_atoms_over_3.6_angstrom_from_the_semiconductors": 54, "structure_from_the_learned_potential": {"lattice_angstrom": [[3.869, 7.738, 0.0], [-11.608, 7.738, 0.0], [1.7, -5.706, 36.484]], "species": ["Ni", "Ni", "Ni", "Ni", "Ni", "Ni", "Ni", "Ni", "Ni", "Zr", "Zr", "Zr", "Zr", "Zr", "Zr", "Zr", "Zr", "Zr", "Zr", "Zr", "Zr", "Zr", "Zr", "Zr", "Zr", "Zr", "Zr", "P", "P", "P", "P", "P", "P", "P", "P", "P", "Al", "Al", "Al", "Al", "Al", "Al", "Al", "Al", "P", "P", "P", "P", "P", "P", "P", "P", "Al", "Al", "Al", "Al", "Al", "Al", "Al", "Al", "P", "P", "P", "P", "P", "P", "P", "P", "Al", "Al", "Al", "Al", "Al", "Al", "Al", "Al", "P", "P", "P", "P", "P", "P", "P", "P", "Al", "Al", "Al", "Al", "Al", "Al", "Al", "Al", "P", "P", "P", "P", "P", "P", "P", "P", "Al", "Al", "Al", "Al", "Al", "Al", "Al", "Al", "P", "P", "P", "P", "P", "P", "P", "P", "Al", "Al", "Al", "Al", "Al", "Al", "Al", "Al", "P", "P", "P", "P", "P", "P", "P", "P", "Al", "Al", "Al", "Al", "Al", "Al", "Al", "Al", "P", "P", "P", "P", "P", "P", "P", "P", "Al", "Al", "Al", "Al", "Al", "Al", "Al", "Al", "Ni", "P", "P", "P", "P", "P", "P", "P", "P", "P", "Zr", "Zr", "Zr", "Zr", "Zr", "Zr", "Zr", "Zr", "Zr", "Zr", "Zr", "Zr", "Zr", "Zr", "Zr", "Zr", "Zr", "Zr", "Ni", "Ni", "Ni", "Ni", "Ni", "Ni", "Ni", "Ni", "Ni", "Ni", "Ni", "Ni", "Ni", "Ni", "Ni", "Ni", "Ni", "Ni", "Zr", "Zr", "Zr", "Zr", "Zr", "Zr", "Zr", "Zr", "Zr", "Zr", "Zr", "Zr", "Zr", "Zr", "Zr", "Zr", "Zr", "Zr", "Ni", "Ni", "Ni", "Ni", "Ni", "Ni", "Ni", "Ni", "Ni"], "cartesian_positions_angstrom": [[-4.251, 5.76, -14.234], [0.909, 5.813, -14.212], [-5.533, 13.536, -14.183], [0.062, 0.642, -14.187], [-6.403, 8.37, -14.181], [-2.153, 3.247, -14.209], [-3.44, 10.968, -14.176], [-1.238, 8.353, -14.2], [-8.591, 10.998, -14.166], [-1.699, 5.798, -13.72], [0.441, 3.217, -13.701], [-3.84, 8.359, -13.698], [-6.02, 10.927, -13.646], [-8.971, 8.419, -13.632], [1.362, 8.414, -13.651], [-6.802, 5.803, -13.629], [-8.111, 13.564, -13.616], [-4.743, 3.184, -13.644], [-5.494, 13.566, -11.507], [0.927, 5.854, -11.505], [-2.159, 3.224, -11.494], [-8.596, 10.982, -11.426], [-4.234, 5.749, -11.417], [-1.248, 8.366, -11.473], [0.037, 0.743, -11.38], [-6.42, 8.352, -11.415], [-3.457, 10.874, -11.401], [0.44, 3.333, -11.026], [-3.846, 8.29, -11.027], [-1.626, 5.794, -11.01], [-6.04, 10.965, -10.932], [1.315, 8.405, -10.89], [-8.981, 8.417, -10.87], [-4.738, 3.167, -10.864], [-6.836, 5.758, -10.819], [-8.039, 13.594, -10.632], [-10.215, 9.463, -8.912], [-5.076, 9.92, -8.907], [-1.366, 1.652, -8.841], [-2.636, 5.807, -8.841], [-2.343, 9.928, -8.829], [-5.398, 5.849, -8.778], [1.897, 5.766, -8.836], [-5.958, 13.541, -8.799], [-1.922, 3.792, -7.695], [-1.957, 7.805, -7.671], [-5.778, 7.896, -7.657], [-9.673, 11.477, -7.62], [-5.825, 11.624, -7.448], [1.931, 7.641, -7.412], [-9.68, 7.713, -7.428], [-5.777, 3.977, -7.401], [-7.784, 11.576, -6.149], [0.005, -0.014, -6.085], [-3.869, 7.768, -6.197], [-3.879, 11.634, -6.108], [-7.684, 7.759, -6.177], [-0.012, 3.867, -6.213], [-0.066, 7.74, -6.168], [-3.794, 3.844, -6.16], [-7.738, 13.542, -4.788], [0.0, 1.935, -4.788], [-3.869, 9.673, -4.788], [-7.738, 5.804, -4.788], [-7.738, 9.673, -4.788], [0.0, 5.804, -4.788], [0.0, 9.673, -4.788], [-3.869, 5.804, -4.788], [-5.804, 9.673, -3.42], [-5.804, 13.542, -3.42], [-1.935, 5.804, -3.42], [-1.935, 9.673, -3.42], [-5.804, 5.804, -3.42], [-9.673, 9.673, -3.42], [1.935, 5.804, -3.42], [-1.935, 1.935, -3.42], [-5.804, 11.608, -2.052], [-9.673, 7.738, -2.052], [-1.935, 7.738, -2.052], [-1.935, 11.608, -2.052], [-5.804, 7.738, -2.052], [1.935, 3.869, -2.052], [1.935, 7.738, -2.052], [-1.935, 3.869, -2.052], [-3.869, 7.738, -0.684], [-3.869, 11.608, -0.684], [0.0, 3.869, -0.684], [0.0, 7.738, -0.684], [-3.869, 3.869, -0.684], [-7.738, 7.738, -0.684], [-7.738, 11.608, -0.684], [0.0, 0.0, -0.684], [-3.869, 9.673, 0.684], [-7.738, 5.804, 0.684], [0.0, 5.804, 0.684], [0.0, 9.673, 0.684], [-3.869, 5.804, 0.684], [-7.738, 9.673, 0.684], [-7.738, 13.542, 0.684], [0.0, 1.935, 0.684], [-1.935, 5.804, 2.052], [-1.935, 9.673, 2.052], [-9.673, 9.673, 2.052], [1.935, 5.804, 2.052], [-1.935, 1.935, 2.052], [-5.804, 5.804, 2.052], [-5.804, 9.673, 2.052], [-5.804, 13.542, 2.052], [-1.935, 7.738, 3.42], [-1.935, 11.608, 3.42], [1.935, 3.869, 3.42], [1.935, 7.738, 3.42], [-1.935, 3.869, 3.42], [-5.804, 7.738, 3.42], [-5.804, 11.608, 3.42], [-9.673, 7.738, 3.42], [0.0, 3.869, 4.788], [0.0, 7.738, 4.788], [-7.738, 7.738, 4.788], [-7.738, 11.608, 4.788], [0.0, 0.0, 4.788], [-3.869, 3.869, 4.788], [-3.869, 7.738, 4.788], [-3.869, 11.608, 4.788], [-0.034, 5.798, 6.136], [-0.029, 9.657, 6.18], [-7.7, 9.671, 6.153], [-7.689, 13.545, 6.114], [-0.056, 1.936, 6.125], [-3.878, 5.824, 6.234], [-3.859, 9.648, 6.212], [-7.704, 5.829, 6.18], [1.956, 5.788, 7.388], [-9.701, 9.689, 7.402], [-5.778, 13.584, 7.505], [-1.965, 1.922, 7.528], [-5.795, 9.728, 7.59], [-1.924, 9.561, 7.603], [-1.914, 5.747, 7.592], [-5.825, 5.878, 7.629], [1.914, 3.876, 8.712], [-1.99, 11.575, 8.841], [1.956, 7.667, 8.788], [-9.695, 7.809, 8.809], [-5.822, 11.717, 8.945], [-1.964, 3.785, 9.002], [-1.817, 7.601, 9.106], [-5.874, 7.9, 9.163], [-7.845, 11.37, 10.15], [-7.747, 15.452, 10.164], [-4.001, 4.193, 10.218], [-3.87, 11.218, 10.228], [0.089, 4.168, 10.172], [-3.823, 6.946, 10.246], [0.26, 6.916, 10.228], [-7.991, 8.602, 10.241], [-4.909, 9.062, 10.944], [-8.156, 12.98, 12.084], [0.459, 2.671, 12.139], [-0.811, 10.465, 12.27], [-6.888, 5.199, 12.284], [1.304, 7.887, 12.323], [-9.03, 7.767, 12.352], [-5.97, 10.356, 12.424], [-3.848, 7.873, 12.465], [-1.718, 5.307, 12.465], [0.856, 5.303, 12.755], [-8.563, 10.347, 12.77], [-2.118, 2.717, 12.834], [-4.279, 5.292, 12.867], [-5.582, 12.959, 12.858], [-1.263, 7.886, 12.908], [-3.378, 10.414, 12.934], [0.006, 0.095, 12.89], [-6.465, 7.738, 12.919], [-8.185, 12.944, 14.994], [0.493, 2.719, 15.007], [1.288, 7.82, 15.052], [-0.791, 10.456, 15.083], [-6.885, 5.23, 15.092], [-9.001, 7.837, 15.071], [-5.997, 10.398, 15.097], [-1.7, 5.26, 15.12], [-3.858, 7.833, 15.15], [-2.084, 2.654, 15.565], [-5.603, 12.999, 15.584], [-1.278, 7.867, 15.623], [0.873, 5.256, 15.6], [-8.568, 10.399, 15.604], [0.012, 0.095, 15.596], [-6.43, 7.811, 15.651], [-4.298, 5.28, 15.664], [-3.39, 10.396, 15.675], [2.377, 6.53, 17.243], [-0.607, 3.936, 17.262], [0.252, 9.13, 17.264], [-2.786, 6.57, 17.316], [-5.782, 3.969, 17.305], [-4.92, 9.113, 17.319], [-7.958, 6.539, 17.28], [-7.093, 11.719, 17.258], [-10.085, 9.131, 17.252], [-1.048, 1.378, 17.793], [-0.203, 6.544, 17.828], [-3.195, 3.964, 17.835], [-2.326, 9.141, 17.858], [-5.376, 6.536, 17.868], [-4.511, 11.708, 17.835], [-7.504, 9.126, 17.836], [-6.664, 14.281, 17.797], [1.953, 3.964, 17.8], [2.358, 6.525, 20.043], [-0.631, 3.962, 20.065], [0.241, 9.122, 20.066], [-2.786, 6.548, 20.1], [-5.791, 3.972, 20.091], [-4.908, 9.131, 20.102], [-7.946, 6.552, 20.081], [-7.085, 11.698, 20.061], [-10.064, 9.138, 20.056], [-1.035, 1.364, 20.588], [-0.22, 6.536, 20.626], [-3.219, 3.968, 20.62], [-2.322, 9.121, 20.647], [-5.379, 6.562, 20.656], [-4.49, 11.706, 20.625], [-7.474, 9.115, 20.637], [-6.668, 14.295, 20.595], [1.944, 3.962, 20.616]]}, "structure_relaxed_in_r2scan": {"lattice_angstrom": [[3.869, 7.738, 0.0], [-11.608, 7.738, 0.0], [1.7, -5.702, 36.493]], "species": ["Ni", "Ni", "Ni", "Ni", "Ni", "Ni", "Ni", "Ni", "Ni", "Zr", "Zr", "Zr", "Zr", "Zr", "Zr", "Zr", "Zr", "Zr", "Zr", "Zr", "Zr", "Zr", "Zr", "Zr", "Zr", "Zr", "Zr", "P", "P", "P", "P", "P", "P", "P", "P", "P", "Al", "Al", "Al", "Al", "Al", "Al", "Al", "Al", "P", "P", "P", "P", "P", "P", "P", "P", "Al", "Al", "Al", "Al", "Al", "Al", "Al", "Al", "P", "P", "P", "P", "P", "P", "P", "P", "Al", "Al", "Al", "Al", "Al", "Al", "Al", "Al", "P", "P", "P", "P", "P", "P", "P", "P", "Al", "Al", "Al", "Al", "Al", "Al", "Al", "Al", "P", "P", "P", "P", "P", "P", "P", "P", "Al", "Al", "Al", "Al", "Al", "Al", "Al", "Al", "P", "P", "P", "P", "P", "P", "P", "P", "Al", "Al", "Al", "Al", "Al", "Al", "Al", "Al", "P", "P", "P", "P", "P", "P", "P", "P", "Al", "Al", "Al", "Al", "Al", "Al", "Al", "Al", "P", "P", "P", "P", "P", "P", "P", "P", "Al", "Al", "Al", "Al", "Al", "Al", "Al", "Al", "Ni", "P", "P", "P", "P", "P", "P", "P", "P", "P", "Zr", "Zr", "Zr", "Zr", "Zr", "Zr", "Zr", "Zr", "Zr", "Zr", "Zr", "Zr", "Zr", "Zr", "Zr", "Zr", "Zr", "Zr", "Ni", "Ni", "Ni", "Ni", "Ni", "Ni", "Ni", "Ni", "Ni", "Ni", "Ni", "Ni", "Ni", "Ni", "Ni", "Ni", "Ni", "Ni", "Zr", "Zr", "Zr", "Zr", "Zr", "Zr", "Zr", "Zr", "Zr", "Zr", "Zr", "Zr", "Zr", "Zr", "Zr", "Zr", "Zr", "Zr", "Ni", "Ni", "Ni", "Ni", "Ni", "Ni", "Ni", "Ni", "Ni"], "cartesian_positions_angstrom": [[-4.257, 5.755, -14.277], [0.89, 5.81, -14.244], [-5.531, 13.529, -14.208], [0.063, 0.626, -14.198], [-6.405, 8.355, -14.199], [-2.161, 3.247, -14.251], [-3.444, 10.982, -14.213], [-1.235, 8.338, -14.234], [-8.596, 11.0, -14.174], [-1.709, 5.795, -13.706], [0.425, 3.2, -13.695], [-3.833, 8.364, -13.694], [-6.026, 10.902, -13.618], [-8.963, 8.43, -13.597], [1.349, 8.413, -13.628], [-6.803, 5.799, -13.597], [-8.112, 13.556, -13.545], [-4.734, 3.183, -13.63], [-5.499, 13.558, -11.475], [0.922, 5.838, -11.481], [-2.173, 3.21, -11.473], [-8.593, 10.986, -11.393], [-4.242, 5.748, -11.404], [-1.251, 8.355, -11.454], [0.025, 0.726, -11.378], [-6.431, 8.35, -11.37], [-3.461, 10.847, -11.398], [0.427, 3.318, -11.033], [-3.848, 8.285, -11.044], [-1.642, 5.773, -11.023], [-6.036, 10.969, -10.913], [1.324, 8.398, -10.893], [-8.997, 8.399, -10.848], [-4.755, 3.157, -10.875], [-6.833, 5.756, -10.813], [-8.057, 13.578, -10.678], [-10.216, 9.464, -8.91], [-5.078, 9.943, -8.906], [-1.368, 1.644, -8.834], [-2.607, 5.812, -8.854], [-2.344, 9.936, -8.833], [-5.416, 5.848, -8.785], [1.877, 5.776, -8.853], [-5.925, 13.534, -8.786], [-1.924, 3.788, -7.7], [-1.952, 7.813, -7.668], [-5.792, 7.906, -7.675], [-9.658, 11.478, -7.632], [-5.823, 11.629, -7.427], [1.939, 7.636, -7.406], [-9.681, 7.708, -7.425], [-5.779, 3.978, -7.392], [-7.787, 11.577, -6.155], [0.01, -0.018, -6.089], [-3.877, 7.774, -6.208], [-3.881, 11.639, -6.104], [-7.69, 7.762, -6.183], [-0.001, 3.866, -6.228], [-0.059, 7.741, -6.175], [-3.79, 3.839, -6.164], [-7.738, 13.542, -4.788], [0.0, 1.935, -4.788], [-3.869, 9.673, -4.788], [-7.738, 5.804, -4.788], [-7.738, 9.673, -4.788], [0.0, 5.804, -4.788], [0.0, 9.673, -4.788], [-3.869, 5.804, -4.788], [-5.804, 9.673, -3.42], [-5.804, 13.542, -3.42], [-1.935, 5.804, -3.42], [-1.935, 9.673, -3.42], [-5.804, 5.804, -3.42], [-9.673, 9.673, -3.42], [1.935, 5.804, -3.42], [-1.935, 1.935, -3.42], [-5.804, 11.608, -2.052], [-9.673, 7.738, -2.052], [-1.935, 7.738, -2.052], [-1.935, 11.608, -2.052], [-5.804, 7.738, -2.052], [1.935, 3.869, -2.052], [1.935, 7.738, -2.052], [-1.935, 3.869, -2.052], [-3.869, 7.738, -0.684], [-3.869, 11.608, -0.684], [0.0, 3.869, -0.684], [0.0, 7.738, -0.684], [-3.869, 3.869, -0.684], [-7.738, 7.738, -0.684], [-7.738, 11.608, -0.684], [0.0, 0.0, -0.684], [-3.869, 9.673, 0.684], [-7.738, 5.804, 0.684], [0.0, 5.804, 0.684], [0.0, 9.673, 0.684], [-3.869, 5.804, 0.684], [-7.738, 9.673, 0.684], [-7.738, 13.542, 0.684], [0.0, 1.935, 0.684], [-1.935, 5.804, 2.052], [-1.935, 9.673, 2.052], [-9.673, 9.673, 2.052], [1.935, 5.804, 2.052], [-1.935, 1.935, 2.052], [-5.804, 5.804, 2.052], [-5.804, 9.673, 2.052], [-5.804, 13.542, 2.052], [-1.935, 7.738, 3.42], [-1.935, 11.608, 3.42], [1.935, 3.869, 3.42], [1.935, 7.738, 3.42], [-1.935, 3.869, 3.42], [-5.804, 7.738, 3.42], [-5.804, 11.608, 3.42], [-9.673, 7.738, 3.42], [0.0, 3.869, 4.788], [0.0, 7.738, 4.788], [-7.738, 7.738, 4.788], [-7.738, 11.608, 4.788], [0.0, 0.0, 4.788], [-3.869, 3.869, 4.788], [-3.869, 7.738, 4.788], [-3.869, 11.608, 4.788], [-0.033, 5.796, 6.135], [-0.028, 9.659, 6.17], [-7.693, 9.678, 6.152], [-7.679, 13.544, 6.111], [-0.053, 1.938, 6.124], [-3.87, 5.826, 6.231], [-3.854, 9.651, 6.205], [-7.7, 5.825, 6.168], [1.966, 5.782, 7.383], [-9.696, 9.694, 7.404], [-5.766, 13.587, 7.509], [-1.967, 1.921, 7.524], [-5.782, 9.735, 7.598], [-1.916, 9.563, 7.607], [-1.908, 5.74, 7.601], [-5.826, 5.884, 7.629], [1.924, 3.88, 8.725], [-1.979, 11.58, 8.828], [1.957, 7.664, 8.767], [-9.674, 7.814, 8.801], [-5.8, 11.73, 8.955], [-1.959, 3.771, 9.006], [-1.797, 7.598, 9.116], [-5.882, 7.904, 9.146], [-7.822, 11.381, 10.164], [-7.74, 15.462, 10.117], [-3.997, 4.188, 10.213], [-3.838, 11.21, 10.231], [0.087, 4.146, 10.185], [-3.81, 6.944, 10.26], [0.291, 6.9, 10.232], [-7.979, 8.612, 10.253], [-4.934, 9.028, 10.946], [-8.167, 12.975, 12.092], [0.455, 2.666, 12.134], [-0.825, 10.476, 12.259], [-6.897, 5.193, 12.284], [1.289, 7.864, 12.317], [-9.022, 7.789, 12.354], [-5.991, 10.345, 12.428], [-3.881, 7.865, 12.483], [-1.722, 5.298, 12.455], [0.845, 5.289, 12.763], [-8.568, 10.363, 12.785], [-2.132, 2.722, 12.828], [-4.274, 5.306, 12.849], [-5.585, 12.944, 12.856], [-1.286, 7.887, 12.835], [-3.402, 10.405, 12.922], [-0.0, 0.091, 12.825], [-6.478, 7.739, 12.926], [-8.163, 12.959, 14.957], [0.455, 2.7, 14.969], [1.273, 7.816, 15.009], [-0.796, 10.439, 15.048], [-6.871, 5.237, 15.081], [-9.028, 7.82, 15.047], [-6.008, 10.383, 15.103], [-1.704, 5.268, 15.097], [-3.867, 7.815, 15.133], [-2.106, 2.65, 15.602], [-5.587, 12.98, 15.604], [-1.298, 7.87, 15.648], [0.882, 5.24, 15.61], [-8.584, 10.402, 15.619], [-0.004, 0.101, 15.622], [-6.444, 7.813, 15.697], [-4.306, 5.27, 15.704], [-3.393, 10.387, 15.693], [2.377, 6.524, 17.222], [-0.616, 3.942, 17.26], [0.238, 9.124, 17.27], [-2.784, 6.558, 17.324], [-5.783, 3.96, 17.314], [-4.929, 9.11, 17.333], [-7.956, 6.531, 17.297], [-7.089, 11.709, 17.261], [-10.097, 9.133, 17.239], [-1.058, 1.37, 17.793], [-0.201, 6.541, 17.82], [-3.201, 3.958, 17.836], [-2.339, 9.129, 17.869], [-5.371, 6.535, 17.89], [-4.501, 11.704, 17.848], [-7.516, 9.117, 17.844], [-6.658, 14.281, 17.802], [1.949, 3.961, 17.777], [2.359, 6.527, 20.031], [-0.626, 3.962, 20.058], [0.232, 9.119, 20.075], [-2.789, 6.544, 20.107], [-5.793, 3.966, 20.1], [-4.918, 9.126, 20.126], [-7.947, 6.546, 20.105], [-7.092, 11.693, 20.057], [-10.068, 9.134, 20.047], [-1.04, 1.364, 20.581], [-0.22, 6.538, 20.623], [-3.221, 3.963, 20.625], [-2.33, 9.12, 20.664], [-5.381, 6.557, 20.686], [-4.497, 11.704, 20.64], [-7.481, 9.112, 20.66], [-6.675, 14.295, 20.593], [1.939, 3.963, 20.614]]}}, {"contact_face": "(010)", "contact_strains_percent": [1.0, -3.7], "area_angstrom2": 89.8, "formula": "Al54Ni28P62Zr43", "electron_barrier_eV": 0.52, "hole_barrier_eV": 1.74, "interface_energy_J_per_m2": -0.26, "rough_electron_barriers_at_the_semiconductors_upper_and_lower_faces_from_the_field_in_its_middle_eV": [0.41, 0.63], "k_mesh": [4, 2, 1], "largest_force_eV_per_angstrom": 0.105, "relaxation_settled": true, "thickest_mixed_layer_angstrom": 2.3, "contact_atoms": 71, "contact_atoms_over_3.6_angstrom_from_the_semiconductors": 42, "structure_from_the_learned_potential": {"lattice_angstrom": [[-7.738, 0.0, 0.0], [-3.869, -11.608, 0.0], [4.725, 2.959, 39.573]], "species": ["Ni", "Ni", "Ni", "Ni", "Ni", "Ni", "Ni", "Zr", "Zr", "Zr", "Zr", "Zr", "Zr", "Zr", "Zr", "Zr", "Zr", "Zr", "Zr", "Zr", "Zr", "P", "P", "P", "P", "P", "P", "P", "Al", "Al", "Al", "Al", "Al", "Al", "P", "P", "P", "P", "P", "P", "Al", "Al", "Al", "Al", "Al", "Al", "P", "P", "P", "P", "P", "P", "Al", "Al", "Al", "Al", "Al", "Al", "P", "P", "P", "P", "P", "P", "Al", "Al", "Al", "Al", "Al", "Al", "P", "P", "P", "P", "P", "P", "Al", "Al", "Al", "Al", "Al", "Al", "P", "P", "P", "P", "P", "P", "Al", "Al", "Al", "Al", "Al", "Al", "P", "P", "P", "P", "P", "P", "Al", "Al", "Al", "Al", "Al", "Al", "P", "P", "P", "P", "P", "P", "Al", "Al", "Al", "Al", "Al", "Al", "P", "P", "P", "P", "P", "P", "Al", "Al", "Al", "Al", "Al", "Al", "Zr", "P", "P", "P", "P", "P", "P", "P", "Zr", "Zr", "Zr", "Zr", "Zr", "Zr", "Zr", "Zr", "Zr", "Zr", "Zr", "Zr", "Zr", "Zr", "Ni", "Ni", "Ni", "Ni", "Ni", "Ni", "Ni", "Ni", "Ni", "Ni", "Ni", "Ni", "Ni", "Ni", "Zr", "Zr", "Zr", "Zr", "Zr", "Zr", "Zr", "Zr", "Zr", "Zr", "Zr", "Zr", "Zr", "Zr", "Ni", "Ni", "Ni", "Ni", "Ni", "Ni", "Ni"], "cartesian_positions_angstrom": [[-10.047, -8.232, -17.041], [-7.824, -11.55, -17.034], [-1.736, -3.256, -17.034], [-7.233, -6.541, -17.01], [-4.556, -4.952, -17.008], [-5.11, -9.918, -16.987], [-6.688, -1.582, -16.975], [-2.025, -5.743, -16.5], [-7.576, -9.021, -16.449], [-4.21, -2.474, -16.44], [-7.024, -4.053, -16.416], [-4.764, -7.442, -16.426], [-10.358, -10.695, -16.401], [-1.448, -0.8, -16.401], [-7.86, -11.542, -14.324], [-4.498, -4.936, -14.228], [-7.257, -6.561, -14.232], [-5.072, -9.892, -14.219], [-6.715, -1.61, -14.2], [-9.99, -8.236, -14.154], [-1.776, -3.243, -14.129], [-2.009, -5.744, -13.847], [-7.521, -9.059, -13.696], [-4.258, -2.428, -13.7], [-6.967, -4.082, -13.622], [-4.786, -7.427, -13.603], [-10.29, -10.749, -13.531], [-1.608, -0.71, -13.308], [-3.904, -11.569, -11.637], [-8.472, -7.941, -11.589], [-3.763, -0.057, -11.604], [-3.193, -3.678, -11.585], [-3.464, -7.74, -11.556], [-8.209, -3.828, -11.553], [-7.79, -5.889, -10.426], [-3.857, -5.705, -10.399], [-7.62, -1.904, -10.266], [-3.975, -9.665, -10.24], [-7.803, -9.736, -10.211], [-3.778, -1.905, -10.16], [-5.826, -5.798, -9.026], [-1.943, -5.802, -8.944], [-9.74, -9.728, -8.858], [-5.738, -1.947, -8.844], [-5.876, -9.647, -8.843], [-1.833, -1.89, -8.84], [-9.704, -7.738, -7.558], [-5.797, -3.916, -7.561], [-5.821, -7.681, -7.561], [-1.896, -3.876, -7.545], [-5.793, -11.577, -7.484], [-5.812, -0.025, -7.482], [-7.759, -7.729, -6.169], [-7.719, -3.877, -6.154], [-3.886, -7.731, -6.162], [-3.852, -3.877, -6.172], [-3.867, 0.0, -6.131], [0.0, 0.002, -6.12], [-7.738, -5.804, -4.788], [-7.738, -1.935, -4.788], [-3.869, -5.804, -4.788], [-3.869, -1.935, -4.788], [-7.738, -9.673, -4.788], [-3.869, -9.673, -4.788], [-5.804, -9.673, -3.42], [-5.804, -5.804, -3.42], [-9.673, -9.673, -3.42], [-1.935, -5.804, -3.42], [-1.935, -1.935, -3.42], [-5.804, -1.935, -3.42], [-5.804, -7.738, -2.052], [-5.804, -3.869, -2.052], [-9.673, -7.738, -2.052], [-1.935, -3.869, -2.052], [-1.935, 0.0, -2.052], [-5.804, 0.0, -2.052], [-3.869, -11.608, -0.684], [-3.869, -7.738, -0.684], [-7.738, -11.608, -0.684], [-7.738, -7.738, -0.684], [-7.738, -3.869, -0.684], [-3.869, -3.869, -0.684], [-3.869, -9.673, 0.684], [-3.869, -5.804, 0.684], [-7.738, -9.673, 0.684], [-7.738, -5.804, 0.684], [-7.738, -1.935, 0.684], [-3.869, -1.935, 0.684], [-5.804, -1.935, 2.052], [-9.673, -9.673, 2.052], [-1.935, -1.935, 2.052], [-5.804, -9.673, 2.052], [-5.804, -5.804, 2.052], [-1.935, -5.804, 2.052], [-9.673, -11.608, 3.42], [-9.673, -7.738, 3.42], [-5.804, -11.608, 3.42], [-5.804, -7.738, 3.42], [-5.804, -3.869, 3.42], [-1.935, -3.869, 3.42], [-3.869, -3.869, 4.788], [-7.738, -11.608, 4.788], [-7.738, -3.869, 4.788], [-3.869, -11.608, 4.788], [-3.869, -7.738, 4.788], [-7.738, -7.738, 4.788], [-3.888, -1.932, 6.15], [-7.749, -9.678, 6.194], [-7.75, -1.933, 6.209], [-3.918, -9.68, 6.156], [-3.828, -5.798, 6.178], [-7.689, -5.804, 6.147], [-5.767, -5.798, 7.503], [-9.6, -5.784, 7.503], [-9.734, -9.711, 7.501], [-5.781, -1.9, 7.541], [-1.995, -1.886, 7.537], [-5.812, -9.741, 7.568], [-9.702, -7.748, 8.809], [-1.865, -3.83, 8.847], [-5.808, -0.002, 8.933], [-5.78, -7.792, 8.965], [-5.675, -3.824, 8.99], [-1.994, -0.022, 9.042], [-7.897, -8.291, 10.202], [-7.749, -3.521, 10.295], [-3.585, -4.445, 10.318], [-7.729, -0.144, 10.328], [-3.704, -7.368, 10.328], [-7.821, -11.0, 10.329], [-6.112, -5.814, 10.623], [-7.604, -1.901, 12.108], [-7.974, -6.925, 12.203], [-3.046, -8.609, 12.371], [-2.644, -3.576, 12.38], [-4.801, -0.336, 12.42], [-5.817, -10.279, 12.501], [-5.407, -5.298, 12.934], [-8.284, -9.461, 12.912], [-5.139, -2.787, 12.958], [-2.873, -6.099, 12.969], [-7.919, -4.412, 13.019], [-2.33, -1.12, 13.025], [-11.125, -11.051, 13.048], [-5.524, -7.844, 13.12], [-8.07, -6.946, 15.185], [-2.592, -3.608, 15.192], [-4.774, -0.303, 15.203], [-3.071, -8.576, 15.23], [-7.55, -1.976, 15.238], [-5.865, -10.263, 15.257], [-5.341, -5.276, 15.422], [-2.794, -6.091, 15.823], [-2.301, -1.136, 15.809], [-8.342, -9.415, 15.814], [-5.044, -2.766, 15.835], [-11.125, -11.085, 15.825], [-7.866, -4.464, 15.867], [-5.599, -7.79, 15.884], [-7.267, -11.088, 17.47], [-6.166, -1.131, 17.468], [-1.201, -2.782, 17.466], [-6.756, -6.14, 17.522], [-3.901, -4.424, 17.507], [-9.434, -7.755, 17.458], [-4.466, -9.424, 17.494], [-9.739, -10.25, 18.041], [-0.905, -0.301, 18.055], [-3.678, -1.944, 18.049], [-9.198, -5.276, 18.062], [-6.446, -3.612, 18.075], [-4.199, -6.944, 18.078], [-6.975, -8.616, 18.071], [-7.245, -11.068, 20.333], [-6.153, -1.124, 20.318], [-1.179, -2.783, 20.316], [-6.705, -6.12, 20.334], [-3.934, -4.44, 20.317], [-9.46, -7.765, 20.329], [-4.481, -9.426, 20.347], [-9.717, -10.246, 20.906], [-0.905, -0.303, 20.914], [-3.634, -1.941, 20.887], [-9.178, -5.271, 20.912], [-6.451, -3.626, 20.883], [-4.217, -6.933, 20.901], [-6.975, -8.597, 20.944]]}, "structure_relaxed_in_r2scan": {"lattice_angstrom": [[-7.738, 0.0, 0.0], [-3.869, -11.608, 0.0], [4.724, 2.962, 39.601]], "species": ["Ni", "Ni", "Ni", "Ni", "Ni", "Ni", "Ni", "Zr", "Zr", "Zr", "Zr", "Zr", "Zr", "Zr", "Zr", "Zr", "Zr", "Zr", "Zr", "Zr", "Zr", "P", "P", "P", "P", "P", "P", "P", "Al", "Al", "Al", "Al", "Al", "Al", "P", "P", "P", "P", "P", "P", "Al", "Al", "Al", "Al", "Al", "Al", "P", "P", "P", "P", "P", "P", "Al", "Al", "Al", "Al", "Al", "Al", "P", "P", "P", "P", "P", "P", "Al", "Al", "Al", "Al", "Al", "Al", "P", "P", "P", "P", "P", "P", "Al", "Al", "Al", "Al", "Al", "Al", "P", "P", "P", "P", "P", "P", "Al", "Al", "Al", "Al", "Al", "Al", "P", "P", "P", "P", "P", "P", "Al", "Al", "Al", "Al", "Al", "Al", "P", "P", "P", "P", "P", "P", "Al", "Al", "Al", "Al", "Al", "Al", "P", "P", "P", "P", "P", "P", "Al", "Al", "Al", "Al", "Al", "Al", "Zr", "P", "P", "P", "P", "P", "P", "P", "Zr", "Zr", "Zr", "Zr", "Zr", "Zr", "Zr", "Zr", "Zr", "Zr", "Zr", "Zr", "Zr", "Zr", "Ni", "Ni", "Ni", "Ni", "Ni", "Ni", "Ni", "Ni", "Ni", "Ni", "Ni", "Ni", "Ni", "Ni", "Zr", "Zr", "Zr", "Zr", "Zr", "Zr", "Zr", "Zr", "Zr", "Zr", "Zr", "Zr", "Zr", "Zr", "Ni", "Ni", "Ni", "Ni", "Ni", "Ni", "Ni"], "cartesian_positions_angstrom": [[-10.056, -8.242, -17.102], [-7.814, -11.545, -17.072], [-1.733, -3.257, -17.08], [-7.223, -6.539, -17.057], [-4.564, -4.958, -17.048], [-5.11, -9.92, -17.048], [-6.702, -1.599, -17.043], [-2.018, -5.753, -16.496], [-7.587, -9.019, -16.391], [-4.214, -2.47, -16.389], [-7.022, -4.064, -16.369], [-4.758, -7.441, -16.375], [-10.361, -10.694, -16.355], [-1.444, -0.816, -16.321], [-7.876, -11.551, -14.283], [-4.505, -4.938, -14.221], [-7.242, -6.572, -14.21], [-5.083, -9.892, -14.266], [-6.722, -1.622, -14.229], [-9.989, -8.241, -14.139], [-1.782, -3.243, -14.12], [-2.003, -5.743, -13.9], [-7.541, -9.057, -13.702], [-4.255, -2.447, -13.714], [-6.978, -4.076, -13.596], [-4.774, -7.454, -13.573], [-10.315, -10.755, -13.556], [-1.609, -0.702, -13.339], [-3.915, -11.565, -11.685], [-8.463, -7.958, -11.607], [-3.781, -0.041, -11.572], [-3.204, -3.668, -11.602], [-3.464, -7.715, -11.547], [-8.21, -3.865, -11.545], [-7.784, -5.917, -10.414], [-3.852, -5.686, -10.384], [-7.608, -1.903, -10.298], [-3.982, -9.67, -10.261], [-7.812, -9.726, -10.188], [-3.764, -1.909, -10.155], [-5.821, -5.8, -9.031], [-1.938, -5.803, -8.949], [-9.759, -9.737, -8.867], [-5.74, -1.952, -8.866], [-5.87, -9.642, -8.854], [-1.81, -1.878, -8.862], [-9.711, -7.743, -7.558], [-5.795, -3.913, -7.56], [-5.817, -7.682, -7.554], [-1.885, -3.869, -7.552], [-5.789, -11.575, -7.487], [-5.815, -0.032, -7.484], [-7.761, -7.73, -6.182], [-7.714, -3.877, -6.163], [-3.888, -7.731, -6.168], [-3.846, -3.876, -6.186], [-3.866, -0.001, -6.146], [0.001, 0.001, -6.13], [-7.738, -5.804, -4.788], [-7.738, -1.935, -4.788], [-3.869, -5.804, -4.788], [-3.869, -1.935, -4.788], [-7.738, -9.673, -4.788], [-3.869, -9.673, -4.788], [-5.804, -9.673, -3.42], [-5.804, -5.804, -3.42], [-9.673, -9.673, -3.42], [-1.935, -5.804, -3.42], [-1.935, -1.935, -3.42], [-5.804, -1.935, -3.42], [-5.804, -7.738, -2.052], [-5.804, -3.869, -2.052], [-9.673, -7.738, -2.052], [-1.935, -3.869, -2.052], [-1.935, 0.0, -2.052], [-5.804, 0.0, -2.052], [-3.869, -11.608, -0.684], [-3.869, -7.738, -0.684], [-7.738, -11.608, -0.684], [-7.738, -7.738, -0.684], [-7.738, -3.869, -0.684], [-3.869, -3.869, -0.684], [-3.869, -9.673, 0.684], [-3.869, -5.804, 0.684], [-7.738, -9.673, 0.684], [-7.738, -5.804, 0.684], [-7.738, -1.935, 0.684], [-3.869, -1.935, 0.684], [-5.804, -1.935, 2.052], [-9.673, -9.673, 2.052], [-1.935, -1.935, 2.052], [-5.804, -9.673, 2.052], [-5.804, -5.804, 2.052], [-1.935, -5.804, 2.052], [-9.673, -11.608, 3.42], [-9.673, -7.738, 3.42], [-5.804, -11.608, 3.42], [-5.804, -7.738, 3.42], [-5.804, -3.869, 3.42], [-1.935, -3.869, 3.42], [-3.869, -3.869, 4.788], [-7.738, -11.608, 4.788], [-7.738, -3.869, 4.788], [-3.869, -11.608, 4.788], [-3.869, -7.738, 4.788], [-7.738, -7.738, 4.788], [-3.87, -1.931, 6.135], [-7.747, -9.68, 6.182], [-7.749, -1.929, 6.198], [-3.92, -9.68, 6.151], [-3.839, -5.798, 6.174], [-7.707, -5.803, 6.141], [-5.79, -5.793, 7.505], [-9.613, -5.785, 7.521], [-9.732, -9.706, 7.504], [-5.771, -1.895, 7.531], [-1.986, -1.889, 7.558], [-5.815, -9.755, 7.579], [-9.715, -7.744, 8.823], [-1.888, -3.842, 8.866], [-5.775, 0.001, 8.902], [-5.802, -7.782, 8.924], [-5.69, -3.807, 8.943], [-1.974, -0.03, 9.059], [-7.872, -8.272, 10.186], [-7.743, -3.449, 10.245], [-3.608, -4.456, 10.366], [-7.675, -0.146, 10.319], [-3.763, -7.421, 10.342], [-7.811, -10.988, 10.338], [-6.109, -5.788, 10.652], [-7.58, -1.91, 12.121], [-7.973, -6.929, 12.206], [-3.05, -8.622, 12.394], [-2.61, -3.594, 12.387], [-4.795, -0.322, 12.416], [-5.81, -10.294, 12.523], [-5.39, -5.288, 12.946], [-8.286, -9.443, 12.878], [-5.109, -2.784, 12.904], [-2.873, -6.112, 12.917], [-7.885, -4.422, 12.981], [-2.321, -1.146, 13.012], [-11.131, -11.067, 13.042], [-5.519, -7.831, 13.086], [-8.078, -6.938, 15.137], [-2.599, -3.615, 15.139], [-4.77, -0.313, 15.15], [-3.058, -8.584, 15.176], [-7.552, -1.972, 15.143], [-5.868, -10.27, 15.237], [-5.338, -5.282, 15.4], [-2.803, -6.097, 15.864], [-2.289, -1.135, 15.84], [-8.339, -9.418, 15.848], [-5.045, -2.771, 15.862], [-11.123, -11.09, 15.866], [-7.849, -4.456, 15.896], [-5.609, -7.795, 15.901], [-7.258, -11.089, 17.49], [-6.163, -1.133, 17.48], [-1.195, -2.782, 17.467], [-6.742, -6.132, 17.539], [-3.922, -4.437, 17.531], [-9.435, -7.758, 17.47], [-4.474, -9.432, 17.511], [-9.736, -10.249, 18.029], [-0.895, -0.311, 18.047], [-3.675, -1.949, 18.033], [-9.199, -5.273, 18.043], [-6.446, -3.604, 18.06], [-4.196, -6.957, 18.062], [-6.974, -8.617, 18.061], [-7.248, -11.073, 20.36], [-6.161, -1.114, 20.349], [-1.178, -2.787, 20.332], [-6.705, -6.118, 20.358], [-3.928, -4.449, 20.346], [-9.467, -7.764, 20.352], [-4.476, -9.434, 20.376], [-9.712, -10.244, 20.93], [-0.912, -0.312, 20.922], [-3.642, -1.95, 20.883], [-9.177, -5.273, 20.916], [-6.448, -3.618, 20.884], [-4.222, -6.94, 20.911], [-6.984, -8.601, 20.947]]}}], "notes_on_the_results": {"notes": ["in cells 1 and 2 the two interfaces together are rich in the semiconductor's anions, as the search could choose among a face's endings and add atoms; a real contact with fewer to draw on could have another barrier", "in all of its cells the two crystals have mixed, so the interface isn't abrupt: the barrier there is that of the mixed layer found, and not of the contact's own crystal and face, and the interface energy includes the heat of that reaction, as far as this thin cell and short search let it go", "the search could add or remove atoms at the chemical potentials given, as if from a reservoir, and the interface energy includes what that gained; had the two crystals been their only source, with pure elements left over, the same cells would give 0.76 J/m², or less if those elements reacted in turn"]}, "run_times": ["structure search with the learned potential PET-MAD, 4 runs (174 to 229 atoms): 588 to 1,225 s each on 16 vCPUs (AMD EPYC, Intel Xeon).", "r²SCAN relaxation in our DFT code, 2 runs (187 to 229 atoms): 153 to 289 s each on 16 vCPUs (AMD EPYC).", "r²SCAN single point in our DFT code (229 atoms): 462 s on 60 vCPUs (AMD EPYC).", "r²SCAN single point in our DFT code (187 atoms): 173 s on 16 vCPUs (AMD EPYC)."]}